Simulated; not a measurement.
{"series": "On surfaces of Al₂O₃ that end in a halide, SiHCl(CH₃)₂ hands one Cl to a metal atom, and leaves with one of the surface's halogen atoms", "what_changes": "the face or the site", "about": "These values are gathered from the members' own records, and the series may have further members that aren't given here. A pair of members is compared in the methods that have both. The methods disagree on it if two put it in opposite orders, each by more than any stated margin, and it's otherwise too close to tell if one is within that margin. Signs are counted likewise. A percentage is null where the mean size is within the margin. Agreement between methods doesn't show that they're right.", "quantities": [{"quantity": "the barrier from the lowest earlier minimum on the surface to the saddle, in eV", "methods_and_checks": ["A model of a step in thermal atomic layer etching. Materials and reagents are varied systematically, so this pair needn't be a known or workable etch. A star marks what is bound to the surface. Each gas is the one written molecule, though some would condense or form dimers, as those of Al and Ga do strongly. Plane-wave PAW DFT on slabs in the DFT code, with no zero-point terms. A learned potential proposed the structures, r²SCAN+rVV10 converged them, and any other method is a single point on those. This sort missed our check against the temperatures at which chlorosilanes begin to exchange Cl for F on fluoride powders, which tests only an order. Over 14 cases, the path's highest point over the free reagent in r²SCAN+rVV10 put 16 of 22 like pairs (73%) in the measured order, where the mark was 75% and chance gives 50%. No other reagent or sort of surface was tested. Si(CH₃)₄, which doesn't react, lay above SiCl₄ on 5 of the 5 fluorides that have both values, where the mark was 5 of 6. No single step's measured barrier was found. RPBE has no dispersion term, so can put a state that dispersion binds, as it does a large adsorbed molecule, far too high. The methods' agreement is therefore also counted without it. A search with twice the effort and another seed led DFT to a highest saddle or a product over 0.1 eV lower in 8 of 28 repeated cases (by up to 1.19 eV), and to another sort of outcome in 3. On bare oxides alone, it found a lower one in 4 of 7. "], "members": [{"member": "amorphous Al₂O₃ with 7.2 F per nm²", "note": "F* + SiHCl(CH₃)₂ → Cl* + SiHF(CH₃)₂. Si goes to a terminal F of the same Al atom. It's on the prepared surface, which can rebuild to a lower form. Its own record lists a doubt. It counts from the gas bound at another site.", "r²SCAN+rVV10": 0.93, "HSE06-D3(BJ)": 0.98, "rev-vdW-DF2": 0.91, "RPBE": 0.85, "ωB97M-V": 0.99}, {"member": "fluorinated α-Al₂O₃(0001), with 10.2 F per nm²", "note": "F* + SiHCl(CH₃)₂ → Cl* + SiHF(CH₃)₂. Si goes to a terminal F of the same Al atom. It's on the prepared surface, which can rebuild to a lower form. Its own record lists a doubt.", "r²SCAN+rVV10": 0.49, "HSE06-D3(BJ)": 0.48, "rev-vdW-DF2": 0.46, "RPBE": 0.5, "ωB97M-V": 0.48}, {"member": "fluorinated α-Al₂O₃(0001), with 15.3 F per nm²", "note": "F* + SiHCl(CH₃)₂ → Cl* + SiHF(CH₃)₂. Si goes to a bridging F of the same Al atom. The path also pulls the metal atom from its site. Its path ends far above the lowest product."}], "agreement": {"margin": 0.03, "all methods but RPBE": {"on_each_member's_sign": {"agree": 2, "disagree": 0}, "on_each_pair's_order": {"agree": 1, "disagree": 0}}, "all methods": {"on_each_member's_sign": {"agree": 2, "disagree": 0}, "on_each_pair's_order": {"agree": 1, "disagree": 0}}, "HSE06-D3(BJ) against r²SCAN+rVV10": {"on_each_member's_sign": {"agree": 2, "disagree": 0}, "on_each_pair's_order": {"agree": 1, "disagree": 0}, "mean_difference": 0.02, "mean_absolute_difference_as_percent_of_the_mean_size": 4.2, "mean_absolute_difference_in_changes_between_members_as_percent_of_their_mean_size": 13.6}, "rev-vdW-DF2 against r²SCAN+rVV10": {"on_each_member's_sign": {"agree": 2, "disagree": 0}, "on_each_pair's_order": {"agree": 1, "disagree": 0}, "mean_difference": -0.025, "mean_absolute_difference_as_percent_of_the_mean_size": 3.5, "mean_absolute_difference_in_changes_between_members_as_percent_of_their_mean_size": 2.3}, "ωB97M-V against r²SCAN+rVV10": {"on_each_member's_sign": {"agree": 2, "disagree": 0}, "on_each_pair's_order": {"agree": 1, "disagree": 0}, "mean_difference": 0.025, "mean_absolute_difference_as_percent_of_the_mean_size": 4.9, "mean_absolute_difference_in_changes_between_members_as_percent_of_their_mean_size": 15.9}, "RPBE against r²SCAN+rVV10": {"on_each_member's_sign": {"agree": 2, "disagree": 0}, "on_each_pair's_order": {"agree": 1, "disagree": 0}, "mean_difference": -0.035, "mean_absolute_difference_as_percent_of_the_mean_size": 6.3, "mean_absolute_difference_in_changes_between_members_as_percent_of_their_mean_size": 20.5}}}, {"quantity": "the largest rise on the whole way from the reactants to the products, any desorption included, in eV", "methods_and_checks": ["A model of a step in thermal atomic layer etching. Materials and reagents are varied systematically, so this pair needn't be a known or workable etch. A star marks what is bound to the surface. Each gas is the one written molecule, though some would condense or form dimers, as those of Al and Ga do strongly. Plane-wave PAW DFT on slabs in the DFT code, with no zero-point terms. A learned potential proposed the structures, r²SCAN+rVV10 converged them, and any other method is a single point on those. This sort missed our check against the temperatures at which chlorosilanes begin to exchange Cl for F on fluoride powders, which tests only an order. Over 14 cases, the path's highest point over the free reagent in r²SCAN+rVV10 put 16 of 22 like pairs (73%) in the measured order, where the mark was 75% and chance gives 50%. No other reagent or sort of surface was tested. Si(CH₃)₄, which doesn't react, lay above SiCl₄ on 5 of the 5 fluorides that have both values, where the mark was 5 of 6. No single step's measured barrier was found. RPBE has no dispersion term, so can put a state that dispersion binds, as it does a large adsorbed molecule, far too high. The methods' agreement is therefore also counted without it. A search with twice the effort and another seed led DFT to a highest saddle or a product over 0.1 eV lower in 8 of 28 repeated cases (by up to 1.19 eV), and to another sort of outcome in 3. On bare oxides alone, it found a lower one in 4 of 7. "], "members": [{"member": "amorphous Al₂O₃ with 7.2 F per nm²", "note": "F* + SiHCl(CH₃)₂ → Cl* + SiHF(CH₃)₂. Si goes to a terminal F of the same Al atom. It's on the prepared surface, which can rebuild to a lower form. In r²SCAN+rVV10 it is the leaving molecule's desorption (with any later settling of the surface), after the exchange, from the most strongly bound state that a separate search found, into which no path was calculated. Along the path alone it's 0.93 eV. Its own record lists a doubt.", "r²SCAN+rVV10": 1.11, "HSE06-D3(BJ)": 1.16, "rev-vdW-DF2": 1.01, "RPBE": 0.85, "ωB97M-V": 1.13}, {"member": "fluorinated α-Al₂O₃(0001), with 10.2 F per nm²", "note": "F* + SiHCl(CH₃)₂ → Cl* + SiHF(CH₃)₂. Si goes to a terminal F of the same Al atom. It's on the prepared surface, which can rebuild to a lower form. In r²SCAN+rVV10 it is the leaving molecule's desorption (with any later settling of the surface), after the exchange, from the most strongly bound state that a separate search found, into which no path was calculated. Along the path alone it's 0.65 eV. Its own record lists a doubt.", "r²SCAN+rVV10": 1.12, "HSE06-D3(BJ)": 1.07, "rev-vdW-DF2": 0.93, "RPBE": 0.64, "ωB97M-V": 1.13}, {"member": "fluorinated α-Al₂O₃(0001), with 15.3 F per nm²", "note": "F* + SiHCl(CH₃)₂ → Cl* + SiHF(CH₃)₂. Si goes to a bridging F of the same Al atom. The path also pulls the metal atom from its site. Its path ends far above the lowest product."}], "agreement": {"margin": 0.03, "all methods but RPBE": {"on_each_member's_sign": {"agree": 2, "disagree": 0}, "on_each_pair's_order": {"agree": 0, "disagree": 0, "too_close_to_tell": 1}}, "all methods": {"on_each_member's_sign": {"agree": 2, "disagree": 0}, "on_each_pair's_order": {"agree": 0, "disagree": 0, "too_close_to_tell": 1}}, "HSE06-D3(BJ) against r²SCAN+rVV10": {"on_each_member's_sign": {"agree": 2, "disagree": 0}, "on_each_pair's_order": {"agree": 0, "disagree": 0, "too_close_to_tell": 1}, "mean_difference": 0.0, "mean_absolute_difference_as_percent_of_the_mean_size": 4.5, "mean_absolute_difference_in_changes_between_members_as_percent_of_their_mean_size": null}, "rev-vdW-DF2 against r²SCAN+rVV10": {"on_each_member's_sign": {"agree": 2, "disagree": 0}, "on_each_pair's_order": {"agree": 0, "disagree": 0, "too_close_to_tell": 1}, "mean_difference": -0.145, "mean_absolute_difference_as_percent_of_the_mean_size": 13.0, "mean_absolute_difference_in_changes_between_members_as_percent_of_their_mean_size": null}, "ωB97M-V against r²SCAN+rVV10": {"on_each_member's_sign": {"agree": 2, "disagree": 0}, "on_each_pair's_order": {"agree": 0, "disagree": 0, "too_close_to_tell": 1}, "mean_difference": 0.015, "mean_absolute_difference_as_percent_of_the_mean_size": 1.3, "mean_absolute_difference_in_changes_between_members_as_percent_of_their_mean_size": null}, "RPBE against r²SCAN+rVV10": {"on_each_member's_sign": {"agree": 2, "disagree": 0}, "on_each_pair's_order": {"agree": 0, "disagree": 0, "too_close_to_tell": 1}, "mean_difference": -0.37, "mean_absolute_difference_as_percent_of_the_mean_size": 33.2, "mean_absolute_difference_in_changes_between_members_as_percent_of_their_mean_size": null}}}, {"quantity": "the saddle's energy from the gas, in eV", "methods_and_checks": ["A model of a step in thermal atomic layer etching. Materials and reagents are varied systematically, so this pair needn't be a known or workable etch. A star marks what is bound to the surface. Each gas is the one written molecule, though some would condense or form dimers, as those of Al and Ga do strongly. Plane-wave PAW DFT on slabs in the DFT code, with no zero-point terms. A learned potential proposed the structures, r²SCAN+rVV10 converged them, and any other method is a single point on those. This sort missed our check against the temperatures at which chlorosilanes begin to exchange Cl for F on fluoride powders, which tests only an order. Over 14 cases, the path's highest point over the free reagent in r²SCAN+rVV10 put 16 of 22 like pairs (73%) in the measured order, where the mark was 75% and chance gives 50%. No other reagent or sort of surface was tested. Si(CH₃)₄, which doesn't react, lay above SiCl₄ on 5 of the 5 fluorides that have both values, where the mark was 5 of 6. No single step's measured barrier was found. RPBE has no dispersion term, so can put a state that dispersion binds, as it does a large adsorbed molecule, far too high. The methods' agreement is therefore also counted without it. A search with twice the effort and another seed led DFT to a highest saddle or a product over 0.1 eV lower in 8 of 28 repeated cases (by up to 1.19 eV), and to another sort of outcome in 3. On bare oxides alone, it found a lower one in 4 of 7. "], "members": [{"member": "amorphous Al₂O₃ with 7.2 F per nm²", "note": "F* + SiHCl(CH₃)₂ → Cl* + SiHF(CH₃)₂. Si goes to a terminal F of the same Al atom. It's on the prepared surface, which can rebuild to a lower form. Its own record lists a doubt.", "r²SCAN+rVV10": 0.05, "HSE06-D3(BJ)": 0.03, "rev-vdW-DF2": 0.14, "RPBE": 0.79, "ωB97M-V": 0.07}, {"member": "fluorinated α-Al₂O₃(0001), with 10.2 F per nm²", "note": "F* + SiHCl(CH₃)₂ → Cl* + SiHF(CH₃)₂. Si goes to a terminal F of the same Al atom. It's on the prepared surface, which can rebuild to a lower form. Its own record lists a doubt.", "r²SCAN+rVV10": -0.26, "HSE06-D3(BJ)": -0.29, "rev-vdW-DF2": -0.17, "RPBE": 0.64, "ωB97M-V": -0.29}, {"member": "fluorinated α-Al₂O₃(0001), with 15.3 F per nm²", "note": "F* + SiHCl(CH₃)₂ → Cl* + SiHF(CH₃)₂. Si goes to a bridging F of the same Al atom. The path also pulls the metal atom from its site. Its path ends far above the lowest product."}], "agreement": {"margin": 0.03, "all methods but RPBE": {"on_each_member's_sign": {"agree": 1, "disagree": 0, "too_close_to_tell": 1}, "on_each_pair's_order": {"agree": 1, "disagree": 0}}, "all methods": {"on_each_member's_sign": {"agree": 0, "disagree": 1, "too_close_to_tell": 1}, "on_each_pair's_order": {"agree": 1, "disagree": 0}}, "HSE06-D3(BJ) against r²SCAN+rVV10": {"on_each_member's_sign": {"agree": 1, "disagree": 0, "too_close_to_tell": 1}, "on_each_pair's_order": {"agree": 1, "disagree": 0}, "mean_difference": -0.025, "mean_absolute_difference_as_percent_of_the_mean_size": 16.1, "mean_absolute_difference_in_changes_between_members_as_percent_of_their_mean_size": 3.2}, "rev-vdW-DF2 against r²SCAN+rVV10": {"on_each_member's_sign": {"agree": 2, "disagree": 0}, "on_each_pair's_order": {"agree": 1, "disagree": 0}, "mean_difference": 0.09, "mean_absolute_difference_as_percent_of_the_mean_size": 58.1, "mean_absolute_difference_in_changes_between_members_as_percent_of_their_mean_size": 0.0}, "ωB97M-V against r²SCAN+rVV10": {"on_each_member's_sign": {"agree": 2, "disagree": 0}, "on_each_pair's_order": {"agree": 1, "disagree": 0}, "mean_difference": -0.005, "mean_absolute_difference_as_percent_of_the_mean_size": 16.1, "mean_absolute_difference_in_changes_between_members_as_percent_of_their_mean_size": 16.1}, "RPBE against r²SCAN+rVV10": {"on_each_member's_sign": {"agree": 1, "disagree": 1}, "on_each_pair's_order": {"agree": 1, "disagree": 0}, "mean_difference": 0.82, "mean_absolute_difference_as_percent_of_the_mean_size": 529.0, "mean_absolute_difference_in_changes_between_members_as_percent_of_their_mean_size": 51.6}}}, {"quantity": "the adsorption energy, in eV", "methods_and_checks": ["A model of a step in thermal atomic layer etching. Materials and reagents are varied systematically, so this pair needn't be a known or workable etch. A star marks what is bound to the surface. Each gas is the one written molecule, though some would condense or form dimers, as those of Al and Ga do strongly. Plane-wave PAW DFT on slabs in the DFT code, with no zero-point terms. A learned potential proposed the structures, r²SCAN+rVV10 converged them, and any other method is a single point on those. This sort missed our check against the temperatures at which chlorosilanes begin to exchange Cl for F on fluoride powders, which tests only an order. Over 14 cases, the path's highest point over the free reagent in r²SCAN+rVV10 put 16 of 22 like pairs (73%) in the measured order, where the mark was 75% and chance gives 50%. No other reagent or sort of surface was tested. Si(CH₃)₄, which doesn't react, lay above SiCl₄ on 5 of the 5 fluorides that have both values, where the mark was 5 of 6. No single step's measured barrier was found. RPBE has no dispersion term, so can put a state that dispersion binds, as it does a large adsorbed molecule, far too high. The methods' agreement is therefore also counted without it. A search with twice the effort and another seed led DFT to a highest saddle or a product over 0.1 eV lower in 8 of 28 repeated cases (by up to 1.19 eV), and to another sort of outcome in 3. On bare oxides alone, it found a lower one in 4 of 7. "], "members": [{"member": "amorphous Al₂O₃ with 7.2 F per nm²", "note": "F* + SiHCl(CH₃)₂ → Cl* + SiHF(CH₃)₂. It's on the prepared surface, which can rebuild to a lower form. Its own record lists a doubt.", "r²SCAN+rVV10": -0.88, "HSE06-D3(BJ)": -0.96, "rev-vdW-DF2": -0.78, "RPBE": -0.05, "ωB97M-V": -0.92}, {"member": "fluorinated α-Al₂O₃(0001), with 10.2 F per nm²", "note": "F* + SiHCl(CH₃)₂ → Cl* + SiHF(CH₃)₂. It's on the prepared surface, which can rebuild to a lower form. Its own record lists a doubt.", "r²SCAN+rVV10": -0.75, "HSE06-D3(BJ)": -0.77, "rev-vdW-DF2": -0.63, "RPBE": 0.14, "ωB97M-V": -0.77}, {"member": "fluorinated α-Al₂O₃(0001), with 15.3 F per nm²", "note": "F* + SiHCl(CH₃)₂ → Cl* + SiHF(CH₃)₂. Its own record lists a doubt.", "r²SCAN+rVV10": -0.28, "HSE06-D3(BJ)": -0.38, "rev-vdW-DF2": -0.25, "RPBE": 0.15, "ωB97M-V": -0.31}], "agreement": {"margin": 0.03, "all methods but RPBE": {"on_each_member's_sign": {"agree": 3, "disagree": 0}, "on_each_pair's_order": {"agree": 3, "disagree": 0}}, "all methods": {"on_each_member's_sign": {"agree": 1, "disagree": 2}, "on_each_pair's_order": {"agree": 2, "disagree": 0, "too_close_to_tell": 1}}, "HSE06-D3(BJ) against r²SCAN+rVV10": {"on_each_member's_sign": {"agree": 3, "disagree": 0}, "on_each_pair's_order": {"agree": 3, "disagree": 0}, "mean_difference": -0.0667, "mean_absolute_difference_as_percent_of_the_mean_size": 10.5, "mean_absolute_difference_in_changes_between_members_as_percent_of_their_mean_size": 13.3}, "rev-vdW-DF2 against r²SCAN+rVV10": {"on_each_member's_sign": {"agree": 3, "disagree": 0}, "on_each_pair's_order": {"agree": 3, "disagree": 0}, "mean_difference": 0.0833, "mean_absolute_difference_as_percent_of_the_mean_size": 13.1, "mean_absolute_difference_in_changes_between_members_as_percent_of_their_mean_size": 15.0}, "ωB97M-V against r²SCAN+rVV10": {"on_each_member's_sign": {"agree": 3, "disagree": 0}, "on_each_pair's_order": {"agree": 3, "disagree": 0}, "mean_difference": -0.03, "mean_absolute_difference_as_percent_of_the_mean_size": 4.7, "mean_absolute_difference_in_changes_between_members_as_percent_of_their_mean_size": 3.3}, "RPBE against r²SCAN+rVV10": {"on_each_member's_sign": {"agree": 1, "disagree": 2}, "on_each_pair's_order": {"agree": 2, "disagree": 0, "too_close_to_tell": 1}, "mean_difference": 0.717, "mean_absolute_difference_as_percent_of_the_mean_size": 112.6, "mean_absolute_difference_in_changes_between_members_as_percent_of_their_mean_size": 76.7}}}, {"quantity": "the reaction energy, in eV", "methods_and_checks": ["A model of a step in thermal atomic layer etching. Materials and reagents are varied systematically, so this pair needn't be a known or workable etch. A star marks what is bound to the surface. Each gas is the one written molecule, though some would condense or form dimers, as those of Al and Ga do strongly. Plane-wave PAW DFT on slabs in the DFT code, with no zero-point terms. A learned potential proposed the structures, r²SCAN+rVV10 converged them, and any other method is a single point on those. This sort missed our check against the temperatures at which chlorosilanes begin to exchange Cl for F on fluoride powders, which tests only an order. Over 14 cases, the path's highest point over the free reagent in r²SCAN+rVV10 put 16 of 22 like pairs (73%) in the measured order, where the mark was 75% and chance gives 50%. No other reagent or sort of surface was tested. Si(CH₃)₄, which doesn't react, lay above SiCl₄ on 5 of the 5 fluorides that have both values, where the mark was 5 of 6. No single step's measured barrier was found. RPBE has no dispersion term, so can put a state that dispersion binds, as it does a large adsorbed molecule, far too high. The methods' agreement is therefore also counted without it. A search with twice the effort and another seed led DFT to a highest saddle or a product over 0.1 eV lower in 8 of 28 repeated cases (by up to 1.19 eV), and to another sort of outcome in 3. On bare oxides alone, it found a lower one in 4 of 7. "], "members": [{"member": "amorphous Al₂O₃ with 7.2 F per nm²", "note": "F* + SiHCl(CH₃)₂ → Cl* + SiHF(CH₃)₂. It's on the prepared surface, which can rebuild to a lower form. Its own record lists a doubt.", "r²SCAN+rVV10": -0.16, "HSE06-D3(BJ)": -0.17, "rev-vdW-DF2": -0.12, "RPBE": -0.04, "ωB97M-V": -0.17}, {"member": "fluorinated α-Al₂O₃(0001), with 10.2 F per nm²", "note": "F* + SiHCl(CH₃)₂ → Cl* + SiHF(CH₃)₂. It's on the prepared surface, which can rebuild to a lower form. Its own record lists a doubt.", "r²SCAN+rVV10": -0.19, "HSE06-D3(BJ)": -0.22, "rev-vdW-DF2": -0.16, "RPBE": -0.08, "ωB97M-V": -0.21}, {"member": "fluorinated α-Al₂O₃(0001), with 15.3 F per nm²", "note": "F* + SiHCl(CH₃)₂ → Cl* + SiHF(CH₃)₂. The surface after is in the lowest form that was found with the ligand on that atom, and not the path's own. Its own record lists a doubt.", "r²SCAN+rVV10": 0.76, "rev-vdW-DF2": 0.74, "RPBE": 0.96, "HSE06-D3(BJ)": 0.65, "ωB97M-V": 0.69}], "agreement": {"margin": 0.03, "all methods but RPBE": {"on_each_member's_sign": {"agree": 3, "disagree": 0}, "on_each_pair's_order": {"agree": 2, "disagree": 0, "too_close_to_tell": 1}}, "all methods": {"on_each_member's_sign": {"agree": 3, "disagree": 0}, "on_each_pair's_order": {"agree": 2, "disagree": 0, "too_close_to_tell": 1}}, "HSE06-D3(BJ) against r²SCAN+rVV10": {"on_each_member's_sign": {"agree": 3, "disagree": 0}, "on_each_pair's_order": {"agree": 2, "disagree": 0, "too_close_to_tell": 1}, "mean_difference": -0.05, "mean_absolute_difference_as_percent_of_the_mean_size": 13.5, "mean_absolute_difference_in_changes_between_members_as_percent_of_their_mean_size": 10.5}, "rev-vdW-DF2 against r²SCAN+rVV10": {"on_each_member's_sign": {"agree": 3, "disagree": 0}, "on_each_pair's_order": {"agree": 2, "disagree": 0, "too_close_to_tell": 1}, "mean_difference": 0.0167, "mean_absolute_difference_as_percent_of_the_mean_size": 8.1, "mean_absolute_difference_in_changes_between_members_as_percent_of_their_mean_size": 6.3}, "ωB97M-V against r²SCAN+rVV10": {"on_each_member's_sign": {"agree": 3, "disagree": 0}, "on_each_pair's_order": {"agree": 2, "disagree": 0, "too_close_to_tell": 1}, "mean_difference": -0.0333, "mean_absolute_difference_as_percent_of_the_mean_size": 9.0, "mean_absolute_difference_in_changes_between_members_as_percent_of_their_mean_size": 6.3}, "RPBE against r²SCAN+rVV10": {"on_each_member's_sign": {"agree": 3, "disagree": 0}, "on_each_pair's_order": {"agree": 2, "disagree": 0, "too_close_to_tell": 1}, "mean_difference": 0.143, "mean_absolute_difference_as_percent_of_the_mean_size": 38.7, "mean_absolute_difference_in_changes_between_members_as_percent_of_their_mean_size": 9.5}}}]}